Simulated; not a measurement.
{"fragment": "Al(C2H5)Cl2", "formula": "AlC2H5Cl2", "face": "NiAl(100)", "about": "Part of a network of reactions for the thermal atomic layer deposition of NiAl on itself. The slab was cut from the crystal at rev-vdW-DF2's lattice (a = 2.881 Å), and is 8.6 Å thick, with its lowest 57% of atoms held and Al outermost. In rev-vdW-DF2 its surface energy is 26% above that of the lowest face that was tried, (110), at chemical potentials midway between those of the film's equilibria with its two neighbouring solids. In rev-vdW-DF2's tests of this slab with Cl, CO and an adatom, a finer k-mesh than the energies' moved an energy of adsorption by up to 0.02 eV (1.4%), a wider cell (where the site was the same) by 0.007 eV (0.4%), and more held layers by 0.03 eV (1.9%), where the percentages are of those energies' mean size.", "method": "Plane-wave PAW DFT. rev-vdW-DF2 made the structures and vibrations, from starts that learned potentials proposed, and r²SCAN+rVV10, optB88-vdW and RPBE are single points on those structures. optB88-vdW is close kin to rev-vdW-DF2, so their agreement shows little, and RPBE has no dispersion, so it binds large fragments too weakly. A star marks what is adsorbed. Each fragment is alone in its cell on a clean face, where a film that grows is crowded and rough. Energies are electronic, with no zero-point energy unless they say so. The slab is Al48Ni36, with its lowest 48 atoms held, in a cell of 1.00 nm² by 27.5 Å, with a dipole correction. Its k-mesh is 2×2 shifted for structures and 3×3 shifted for energies, which are extrapolated from a Gaussian smearing of 0.2 eV. Each energy had a search for lower electronic states. rev-vdW-DF2's also tested for a magnet, and the other methods have spin only where it found one. Free molecules and solids were relaxed in rev-vdW-DF2 too, in cells and meshes of their own, and each method has one cutoff for them and the slab. Atoms count as bonded within 1.22 times the sum of their covalent radii plus 0.1 Å, and hollows of different stacking aren't told apart. Wavenumbers are with the slab held still, so by the reduced mass the stretch of a bond to one of its atoms is too low, by up to about half where that atom is much the lighter.", "search": "The learned potential PET-MAD relaxed 112 starts, which were made by docking it at random sites. It then tried 96 changes to the lowest. Another learned potential relaxed 144 more starts. DFT relaxed 5 of the proposed structures.", "known_errors": ["Against 9 binding energies of H, O and small molecules on Ru, Rh and Ir, derived from measurements, the mean absolute error was 0.33 eV (29% of the mean size) in rev-vdW-DF2, 0.49 (43%) in r²SCAN+rVV10, 0.33 (29%) in optB88-vdW and 0.29 (25%) in RPBE. In rev-vdW-DF2, all of them were too strong. RPBE's error is mostly that of NH₃ and two alkanes, which it binds too weakly or not at all. In rev-vdW-DF2, 7 differences between them of over 0.2 eV (0.61 on average) were 25% off, and 100% had the right sign. So rev-vdW-DF2 missed our pass mark (0.2 eV and 25%, with differences under 50% off and 85% right in sign). Trends between faces are barely tested. No measured case had a halogen, a precursor or a large ligand, or was on Mo or a compound.", "In all 26 whole reactions that were checked against tabulated enthalpies (of metal halides, carbonyls and RuO₄), all four methods put the way from the gaseous precursor to the film too far uphill, by a mean 1.6 to 1.9 eV a molecule (47% to 57% of the mean size). Their spread doesn't show this error, and how it's shared among the steps is unknown.", "A random 75 early fragments were searched again, about three times as hard and from another seed. In rev-vdW-DF2 that found a state over 0.1 eV lower (3% of a mean formation energy) in 6 of them, by at most 0.8 eV. The larger ones among them had had about 50 to 65 starts on PET-MAD, where later ones have 112."], "first_starts_that_became_something_else_on_PET-MAD": {"Al(C2H5)Cl* + Cl*": 10, "AlCl2* + C2H5*": 7, "Al(C2H5)* + 2 Cl*": 1}, "adsorption_energy_eV": {"reaction": "Al(C2H5)Cl2(g) → Al(C2H5)Cl2*", "rev-vdW-DF2": -2.62, "r²SCAN+rVV10": -2.79, "optB88-vdW": -2.69, "RPBE": -1.69, "range": "1.10 eV, 45% of their mean size (0.17 eV without RPBE)", "signs": "agree"}, "formation_energy_eV": {"reaction": "Al(solid) + 2 CH4(g) + 2 HCl(g) → Al(C2H5)Cl2* + 2.5 H2(g)", "rev-vdW-DF2": -3.37, "r²SCAN+rVV10": -3.45, "optB88-vdW": -3.7, "RPBE": -2.19, "range": "1.51 eV, 48% of their mean size (0.33 eV without RPBE)", "signs": "agree"}, "desorption": {"about": "Whole, by detailed balance with an ideal gas, assuming that every collision sticks with no barrier, on 15 sites a nm². It may react sooner. The adsorbate's atoms vibrate harmonically on a rigid slab, with imaginary modes and those under 50 cm⁻¹ raised to that, which understates the entropy of what is loosely bound.", "°C": [200, 300, 400], "rev-vdW-DF2_zero_point_change_on_adsorbing_eV": 0.01, "free_energy_of_adsorption_at_10_Pa_eV": {"rev-vdW-DF2": [-1.26, -0.99, -0.72], "r²SCAN+rVV10": [-1.43, -1.16, -0.9], "optB88-vdW": [-1.34, -1.07, -0.8], "RPBE": [-0.34, -0.07, 0.2]}, "log10_rate_constant_per_s": {"rev-vdW-DF2": [-9.6, -4.9, -1.6], "r²SCAN+rVV10": [-11.4, -6.4, -2.9], "optB88-vdW": [-10.4, -5.6, -2.2], "RPBE": [0.3, 3.2, 5.3], "range": [11.7, 9.6, 8.2], "range_without_RPBE": [1.8, 1.5, 1.3]}}, "in_rev-vdW-DF2": {"bonded": "Al to 1 Al; Cl to 1 Al (×2)", "bonds_to_the_slab_Å": {"Al1–Al(s)": [2.53], "Cl9–Al(s)": [2.34], "Cl10–Al(s)": [2.35]}, "own_bonds_Å": {"Al1–C2": 1.97, "C2–C5": 1.54, "Al1–Cl9": 2.4, "Al1–Cl10": 2.38}, "bader_charge_e": -1.29, "bader_charges_e": {"Al1": 1.18, "C2": -0.66, "C5": 0.03, "Cl9": -0.89, "Cl10": -0.89}, "work_function_eV": {"clean": 4.22, "with_it": 4.25}, "largest_move_of_a_slab_atom_Å": 0.11, "wavenumbers_cm-1": "37 47 63 70 87 101 119 186 192 203 216 241 284 308 599 614 899 931 978 1168 1210 1365 1393 1444 1456 2920 2920 2955 2976 2984", "poses_and_their_eV_above_it_on_the_structures_mesh": [["Al to 1 Al; Cl to 1 Al (×2)", 0.0], ["Al to 2 Al; Cl to 1 Al (×2)", 0.25], ["Al to 2 Al; Cl to 1 Al (×2)", 0.26]], "structure_Å": "Al1 0.00 0.00 2.48; C2 0.22 -0.73 4.29; H3 -0.62 -1.42 4.49; H4 0.12 0.08 5.03; C5 1.56 -1.46 4.47; H6 1.67 -1.89 5.48; H7 1.67 -2.29 3.75; H8 2.42 -0.78 4.31; Cl9 1.52 1.85 2.38; Cl10 -2.10 1.12 2.40; Al(s) 0.15 -0.65 0.04; Al(s) 1.68 1.82 0.05; Al(s) -2.24 1.03 0.05"}, "run_times": ["a search for a fragment's poses with the learned potential PET-MAD (94 atoms): 771 s on 16 vCPUs (Intel Xeon).", "relaxations with a learned potential, and not DFT (94 atoms): 32 s on one shared H100.", "rev-vdW-DF2 relaxation of a slab, 6 runs (84 to 94 atoms): 53 to 308 s each on 16 vCPUs (AMD EPYC, Intel Xeon).", "rev-vdW-DF2 single point on a slab, with a search for lower electronic states, 3 runs (84 to 94 atoms): 37 to 275 s each on 16 vCPUs (AMD EPYC, Intel Xeon).", "r²SCAN+rVV10 single point on a slab, with a search for lower electronic states, 2 runs (84 to 94 atoms): 130 to 163 s each on 16 vCPUs (AMD EPYC, Intel Xeon).", "optB88-vdW single point on a slab, with a search for lower electronic states, 2 runs (84 to 94 atoms): 73 to 103 s each on 16 vCPUs (Intel Xeon).", "RPBE single point on a slab, with a search for lower electronic states, 2 runs (84 to 94 atoms): 37 to 44 s each on 16 vCPUs (AMD EPYC, Intel Xeon).", "rev-vdW-DF2 force constants of an adsorbate by finite differences in the DFT code, 2 runs (94 atoms): 443 to 508 s each on 16 vCPUs (AMD EPYC, Intel Xeon)."]}